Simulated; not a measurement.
{"title": "Pb in place of Si, by its depth in Si(001)-2×1, strained by −1.5% in its plane", "sort": "surface segregation", "process": "epitaxy on Si from the vapour, or its doping, pretreatment or contamination", "equation": "Pb (deep) + Si (shallow) → Pb (shallow) + Si (deep)", "surface": "Si(001)-2×1, strained by −1.5% in its plane: rows of dimers, eight to a cell. It is clean.", "series": [{"series": "surface segregation, as the dopant changes (crystal: Si; face: (001)-2×1; cover: none; strain: strained by −1.5% in its plane)", "what_changes": "the dopant", "here": "Pb"}, {"series": "surface segregation, as the strain changes (dopant: Pb; crystal: Si; face: (001)-2×1; cover: none)", "what_changes": "the strain", "here": "strained by −1.5% in its plane"}, {"series": "surface segregation, as the cover changes (dopant: Pb; crystal: Si; face: (001)-2×1; strain: strained by −1.5% in its plane)", "what_changes": "the cover", "here": "none"}], "method": {"slab": "The slab has 14 atomic layers, and was built, before its strain, at the bulk's r²SCAN+rVV10 lattice constants. Its lowest two layers are held, as is the underside's ending of H. The top's reconstruction and cover were chosen, and weren't tested against others. The dopant was relaxed from the lattice's sites. No other form, such as an interstitial, was searched for. For this record DFT relaxed all but the 64 held atoms of the slab's 256 (PbSi₂₂₃H₃₂), in a periodic cell of 15.14 by 15.14 Å at 90° (2.29 nm²) that is 32.5 Å high.", "dft": "Plane-wave PAW DFT in our DFT code, with a cutoff of 510 eV (around which the plane waves fade out), the single k-point (0.25, 0.25), Gaussian smearing of 0.02 eV and a dipole correction. Structures were converged on r²SCAN+rVV10's own forces, to 0.03 eV/Å unless a doubt says otherwise, by our optimiser, in which a learned potential only chooses the next point. Each energy is then a single point with a search for lower electronic states, magnetic ones included. The values in HSE06-D3(BJ), rev-vdW-DF2 and RPBE are such single points on r²SCAN+rVV10's structures, and not those methods' own minima or saddles. RPBE has no dispersion term, so can put a state that dispersion binds, as it does a large adsorbed molecule, far too high.", "search": "Each slab was relaxed by DFT from the built lattice, with no search for rebuilt forms, so a lower form may exist."}, "known_errors": ["This sort of step missed our check against measurements. Against 6 measured segregation enthalpies on Si(001) and Ge(001), r²SCAN+rVV10 was off by 0.29 eV on average (53% of their mean size), and too low in 4. On the same structures the error was 0.30 eV (53%) in HSE06-D3(BJ), 0.26 eV (47%) in rev-vdW-DF2, 0.28 eV (51%) in RPBE. Of 9 differences over 0.3 eV between those cases, r²SCAN+rVV10 had the right sign in 8, and was off by 0.39 eV (72%) on average. The references are all one laboratory's, from growth that may not have reached equilibrium, and no compound was checked.", "On our structures, mostly of non-metals, VASP's single points repeated 133 of r²SCAN+rVV10's barriers to 0.008 eV on average (1% of their mean size), and 159 reaction energies to 0.012 eV (1%). A finer k-mesh moved such values by under 0.01 eV on average (under 1%), and by 0.17 eV at most.", "Segregation energies can depend more on the k-mesh than that average, where the dopant gives a carrier. A dopant can also give its carrier to the surface's own states, and its energy then needn't have levelled off by the deep reference's layer.", "Energies are electronic ones, extrapolated to no smearing, with no zero-point, thermal or entropy terms and no spin–orbit coupling. They hold for this slab and coverage, and the slab's size wasn't varied for this case."], "values": [{"quantity": "segregation energy to the top atomic layer", "definition": "The neutral slab's energy with the Pb atom there, less that with it in the ninth atomic layer, so it's negative where the shallower site is favoured. There is one Pb atom to 229 Å² of the face, so neither state is the dilute bulk's.", "eV": {"r²SCAN+rVV10": -1.86, "HSE06-D3(BJ)": -1.75, "rev-vdW-DF2": -1.93, "RPBE": -2.02}, "agreement": "The slab's 3 methods with dispersion agree on the sign, and span 0.18 eV, or 10% of r²SCAN+rVV10's value. RPBE, without dispersion, has the same sign as r²SCAN+rVV10."}, {"quantity": "segregation energy to the second atomic layer", "definition": "As for the value before, at this site.", "eV": {"r²SCAN+rVV10": -0.55, "HSE06-D3(BJ)": -0.37, "rev-vdW-DF2": -0.66, "RPBE": -0.69}, "agreement": "The slab's 3 methods with dispersion agree on the sign, and span 0.29 eV, or 53% of r²SCAN+rVV10's value. RPBE, without dispersion, has the same sign as r²SCAN+rVV10."}, {"quantity": "segregation energy to the third atomic layer (between the dimer rows)", "definition": "As for the value before, at this site.", "eV": {"r²SCAN+rVV10": -0.41, "HSE06-D3(BJ)": -0.35, "rev-vdW-DF2": -0.41, "RPBE": -0.44}, "agreement": "The slab's 3 methods with dispersion agree on the sign, and span 0.06 eV, or 15% of r²SCAN+rVV10's value. RPBE, without dispersion, has the same sign as r²SCAN+rVV10."}, {"quantity": "segregation energy to the third atomic layer (under a dimer row)", "definition": "As for the value before, at this site.", "eV": {"r²SCAN+rVV10": -0.29, "HSE06-D3(BJ)": -0.1, "rev-vdW-DF2": -0.34, "RPBE": -0.31}, "agreement": "The slab's 3 methods with dispersion agree on the sign, and span 0.24 eV, or 83% of r²SCAN+rVV10's value. RPBE, without dispersion, has the same sign as r²SCAN+rVV10."}, {"quantity": "segregation energy to the fourth atomic layer (between the dimer rows)", "definition": "As for the value before, at this site.", "eV": {"r²SCAN+rVV10": -0.33, "HSE06-D3(BJ)": -0.31, "rev-vdW-DF2": -0.32, "RPBE": -0.32}, "agreement": "The slab's 3 methods with dispersion agree on the sign, and span 0.02 eV, or 6% of r²SCAN+rVV10's value. RPBE, without dispersion, has the same sign as r²SCAN+rVV10."}, {"quantity": "segregation energy to the fourth atomic layer (under a dimer row)", "definition": "As for the value before, at this site.", "eV": {"r²SCAN+rVV10": 0.06, "HSE06-D3(BJ)": 0.15, "rev-vdW-DF2": 0.03, "RPBE": 0.01}, "agreement": "The slab's 3 methods with dispersion agree on the sign, and span 0.12 eV."}, {"quantity": "segregation energy to the sixth atomic layer", "definition": "As for the value before, at this site.", "eV": {"r²SCAN+rVV10": -0.03, "HSE06-D3(BJ)": -0.03, "rev-vdW-DF2": -0.04, "RPBE": -0.04}, "agreement": "The slab's 3 methods with dispersion agree on the sign, and span 0.01 eV."}], "notes": ["HSE06-D3(BJ)'s values are less sure, since the program warned of the state “Pb in the top atomic layer”, the state “Pb in the second atomic layer”, the state “Pb in the third atomic layer (between the dimer rows)”, the state “Pb in the third atomic layer (under a dimer row)”, the state “Pb in the fourth atomic layer (between the dimer rows)”, the state “Pb in the fourth atomic layer (under a dimer row)”, the state “Pb in the sixth atomic layer” and the state “Pb in the ninth atomic layer” (dispersion reference change)."], "states": {"about": "All of these are r²SCAN+rVV10's, unless a key names another method. An atom's number is its place in the cell, and a bonded neighbour is any atom within about 1.3 times the sum of the covalent radii, which at a saddle can be a mere contact. Bader's charges are left out where their basins were doubtful, and on a slab with covalent bonds between like atoms, where their signs can mislead. Löwdin's are on another scale, and are too positive by the electrons that their orbitals miss, as their mean shows. A slab's gap and edges are those of the whole thin slab at its k-points, surface states and underside included, so they aren't the material's own. Those points omit Γ, so they can overstate even the slab's gap, and serve only to compare states. The dipole is the whole cell's, and is positive where its positive end is on top.", "each": [{"state": "Pb in the top atomic layer", "formula": "PbSi₂₂₃H₃₂", "forms_relaxed_by_dft": 2, "bonded_neighbours_Å": {"Pb11": "Si23 2.76, Si27 2.76, Si12 2.77"}, "loewdin_charges_e": {"Pb11": 0.09, "mean of all atoms": 0.04}, "gap_eV": {"r²SCAN+rVV10": 0.66, "HSE06-D3(BJ)": 1.05}, "band_edges_from_the_vacuum_eV": {"r²SCAN+rVV10": {"highest_filled": -5.18, "lowest_empty": -4.52}, "HSE06-D3(BJ)": {"highest_filled": -5.35, "lowest_empty": -4.3}}, "dipole_e_Å": -0.13, "positions_Å": "Pb11 8.02 7.58 25.54; Si12 10.53 7.57 24.37; Si23 7.63 5.75 23.51; Si27 7.64 9.40 23.51"}, {"state": "Pb in the second atomic layer", "formula": "PbSi₂₂₃H₃₂", "forms_relaxed_by_dft": 4, "bonded_neighbours_Å": {"Pb23": "Si11 2.56, Si7 2.64, Si38 2.66, Si39 2.97"}, "loewdin_charges_e": {"Pb23": 0.2, "mean of all atoms": 0.04}, "gap_eV": {"r²SCAN+rVV10": 0.67, "HSE06-D3(BJ)": 1.06}, "band_edges_from_the_vacuum_eV": {"r²SCAN+rVV10": {"highest_filled": -5.3, "lowest_empty": -4.62}, "HSE06-D3(BJ)": {"highest_filled": -5.47, "lowest_empty": -4.41}}, "dipole_e_Å": -0.3, "positions_Å": "Si7 8.36 3.25 25.31; Si11 8.71 7.47 24.19; Pb23 7.28 5.35 24.12; Si38 5.52 5.64 22.16; Si39 9.44 5.82 22.14"}, {"state": "Pb in the third atomic layer (between the dimer rows)", "formula": "PbSi₂₂₃H₃₂", "forms_relaxed_by_dft": 2, "bonded_neighbours_Å": {"Pb38": "Si22 2.59, Si23 2.59, Si54 2.61, Si58 2.61"}, "loewdin_charges_e": {"Pb38": 0.09, "mean of all atoms": 0.04}, "gap_eV": {"r²SCAN+rVV10": 0.66, "HSE06-D3(BJ)": 1.06}, "band_edges_from_the_vacuum_eV": {"r²SCAN+rVV10": {"highest_filled": -5.29, "lowest_empty": -4.63}, "HSE06-D3(BJ)": {"highest_filled": -5.47, "lowest_empty": -4.41}}, "dipole_e_Å": -0.27, "positions_Å": "Si22 3.48 5.84 23.76; Si23 7.87 5.51 23.76; Pb38 5.68 5.68 22.39; Si54 5.64 3.65 20.75; Si58 5.71 7.71 20.75"}, {"state": "Pb in the third atomic layer (under a dimer row)", "formula": "PbSi₂₂₃H₃₂", "forms_relaxed_by_dft": 2, "bonded_neighbours_Å": {"Pb39": "Si55 2.59, Si59 2.59, Si23 2.72, Si24 2.72, Si8 3.07, Si11 3.08"}, "loewdin_charges_e": {"Pb39": 0.17, "mean of all atoms": 0.04}, "gap_eV": {"r²SCAN+rVV10": 0.62, "HSE06-D3(BJ)": 0.97}, "band_edges_from_the_vacuum_eV": {"r²SCAN+rVV10": {"highest_filled": -5.28, "lowest_empty": -4.66}, "HSE06-D3(BJ)": {"highest_filled": -5.42, "lowest_empty": -4.45}}, "dipole_e_Å": -0.37, "positions_Å": "Si8 10.42 3.87 24.34; Si11 8.51 7.49 24.34; Si23 7.45 5.52 23.87; Si24 11.47 5.84 23.87; Pb39 9.46 5.68 22.04; Si55 9.40 3.60 20.49; Si59 9.53 7.75 20.50"}, {"state": "Pb in the fourth atomic layer (between the dimer rows)", "formula": "PbSi₂₂₃H₃₂", "forms_relaxed_by_dft": 2, "bonded_neighbours_Å": {"Pb58": "Si75 2.58, Si42 2.59, Si38 2.59, Si74 2.60"}, "loewdin_charges_e": {"Pb58": 0.09, "mean of all atoms": 0.04}, "gap_eV": {"r²SCAN+rVV10": 0.64, "HSE06-D3(BJ)": 1.03}, "band_edges_from_the_vacuum_eV": {"r²SCAN+rVV10": {"highest_filled": -5.29, "lowest_empty": -4.66}, "HSE06-D3(BJ)": {"highest_filled": -5.47, "lowest_empty": -4.44}}, "dipole_e_Å": -0.28, "positions_Å": "Si38 5.68 5.49 22.45; Si42 5.68 9.65 22.45; Pb58 5.73 7.57 20.90; Si74 3.73 7.57 19.24; Si75 7.70 7.57 19.23"}, {"state": "Pb in the fourth atomic layer (under a dimer row)", "formula": "PbSi₂₂₃H₃₂", "forms_relaxed_by_dft": 2, "bonded_neighbours_Å": {"Pb59": "Si76 2.54, Si75 2.57, Si43 2.59, Si39 2.59"}, "loewdin_charges_e": {"Pb59": 0.07, "mean of all atoms": 0.04}, "gap_eV": {"r²SCAN+rVV10": 0.62, "HSE06-D3(BJ)": 0.99}, "band_edges_from_the_vacuum_eV": {"r²SCAN+rVV10": {"highest_filled": -5.3, "lowest_empty": -4.68}, "HSE06-D3(BJ)": {"highest_filled": -5.45, "lowest_empty": -4.46}}, "dipole_e_Å": -0.33, "positions_Å": "Si39 9.47 5.47 22.18; Si43 9.47 9.67 22.18; Pb59 9.56 7.57 20.67; Si75 7.40 7.57 19.28; Si76 11.66 7.57 19.23"}, {"state": "Pb in the sixth atomic layer", "formula": "PbSi₂₂₃H₃₂", "forms_relaxed_by_dft": 2, "bonded_neighbours_Å": {"Pb87": "Si102 2.56, Si75 2.56, Si71 2.56, Si103 2.57"}, "loewdin_charges_e": {"Pb87": 0.08, "mean of all atoms": 0.04}, "gap_eV": {"r²SCAN+rVV10": 0.62, "HSE06-D3(BJ)": 1.02}, "band_edges_from_the_vacuum_eV": {"r²SCAN+rVV10": {"highest_filled": -5.29, "lowest_empty": -4.67}, "HSE06-D3(BJ)": {"highest_filled": -5.47, "lowest_empty": -4.45}}, "dipole_e_Å": -0.3, "positions_Å": "Si71 7.54 3.60 19.51; Si75 7.48 7.75 19.50; Pb87 7.53 5.67 18.00; Si102 5.51 5.68 16.44; Si103 9.63 5.68 16.52"}, {"state": "Pb in the ninth atomic layer", "formula": "PbSi₂₂₃H₃₂", "forms_relaxed_by_dft": 2, "bonded_neighbours_Å": {"Pb139": "Si122 2.55, Si151 2.56, Si155 2.56, Si123 2.56"}, "loewdin_charges_e": {"Pb139": 0.08, "mean of all atoms": 0.04}, "gap_eV": {"r²SCAN+rVV10": 0.62, "HSE06-D3(BJ)": 1.01}, "band_edges_from_the_vacuum_eV": {"r²SCAN+rVV10": {"highest_filled": -5.28, "lowest_empty": -4.67}, "HSE06-D3(BJ)": {"highest_filled": -5.46, "lowest_empty": -4.45}}, "dipole_e_Å": -0.29, "positions_Å": "Si122 5.50 7.57 15.35; Si123 9.64 7.57 15.41; Pb139 7.58 7.57 13.88; Si151 7.58 5.51 12.36; Si155 7.58 9.63 12.36"}]}, "run_times": ["r²SCAN+rVV10 relaxation in our DFT code, with the learned potential PET-MAD choosing the steps, 18 runs (256 atoms): 129 to 553 s each on 16 vCPUs (AMD EPYC, Intel Xeon).", "r²SCAN+rVV10 single point in our DFT code, with a search for lower electronic states, 18 runs (256 atoms): 389 to 1,739 s each on 16 vCPUs (AMD EPYC, Intel Xeon).", "rev-vdW-DF2 single point in our DFT code, with a search for lower electronic states, 8 runs (256 atoms): 123 to 397 s each on 16 vCPUs (AMD EPYC, AMD EPYC 9755, Intel Xeon).", "RPBE single point in our DFT code, with a search for lower electronic states, 8 runs (256 atoms): 123 to 491 s each on 16 vCPUs (AMD EPYC, Intel Xeon).", "a run of our DFT code that needed more memory, 8 runs (256 atoms): 471 to 2,054 s each on 16 vCPUs (AMD EPYC, Intel Xeon).", "HSE06-D3(BJ) single point in our DFT code, with a search for lower electronic states, 3 runs (256 atoms): 31 to 33 s each on one H100.", "HSE06-D3(BJ) single point in our DFT code, with a search for lower electronic states, 5 runs (256 atoms): 592 to 1,961 s each on 32 vCPUs (AMD EPYC, Intel Xeon)."]}